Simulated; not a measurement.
{"series": "CH3CH* → CH3* + CH*, on the clean faces of conductors", "what_changes": "the face", "about": "These values are gathered from the members' own records, and the series may have further members that aren't given here. A pair of members is compared in the methods that have both. The methods disagree on it if two put it in opposite orders, each by more than any stated margin, and it's otherwise too close to tell if one is within that margin. Signs are counted likewise. A percentage is null where the mean size is within the margin. Agreement between methods doesn't show that they're right.", "quantities": [{"quantity": "the reaction's energy, in eV", "methods_and_checks": ["Plane-wave PAW DFT. rev-vdW-DF2 made the structures and vibrations, from starts that learned potentials proposed, and r²SCAN+rVV10, optB88-vdW and RPBE are single points on those structures. optB88-vdW is close kin to rev-vdW-DF2, so their agreement shows little, and RPBE has no dispersion, so it binds large fragments too weakly. A star marks what is adsorbed. Each fragment is alone in its cell on a clean face, where a film that grows is crowded and rough. Energies are electronic, with no zero-point energy unless they say so. Against 9 binding energies of H, O and small molecules on Ru, Rh and Ir, derived from measurements, the mean absolute error was 0.33 eV (29% of the mean size) in rev-vdW-DF2, 0.49 (43%) in r²SCAN+rVV10, 0.33 (29%) in optB88-vdW and 0.29 (25%) in RPBE. In rev-vdW-DF2, all of them were too strong. RPBE's error is mostly that of NH₃ and two alkanes, which it binds too weakly or not at all. In rev-vdW-DF2, 7 differences between them of over 0.2 eV (0.61 on average) were 25% off, and 100% had the right sign. So rev-vdW-DF2 missed our pass mark (0.2 eV and 25%, with differences under 50% off and 85% right in sign). Trends between faces are barely tested. No measured case had a halogen, a precursor or a large ligand, or was on Mo or a compound."], "members": [{"member": "Al₃Sc(111)", "rev-vdW-DF2": 0.57, "r²SCAN+rVV10": 0.49, "optB88-vdW": 0.47, "RPBE": 0.67}, {"member": "Al₃Ta(110)", "rev-vdW-DF2": 0.22, "r²SCAN+rVV10": 0.24, "optB88-vdW": 0.17, "RPBE": 0.28}, {"member": "Al₃Ti(110)", "rev-vdW-DF2": 0.15, "r²SCAN+rVV10": 0.13, "optB88-vdW": 0.12, "RPBE": 0.17}, {"member": "C49-TiSi₂(021)", "rev-vdW-DF2": -0.86, "r²SCAN+rVV10": -1.07, "optB88-vdW": -0.81, "RPBE": -0.72}, {"member": "C54-TiSi₂(111)", "rev-vdW-DF2": -0.1, "r²SCAN+rVV10": -0.18, "optB88-vdW": -0.07, "RPBE": -0.02}, {"member": "C54-TiSi₂(131)", "rev-vdW-DF2": 0.15, "r²SCAN+rVV10": 0.0, "optB88-vdW": 0.04, "RPBE": 0.15}, {"member": "Co(0001)", "rev-vdW-DF2": -0.15, "r²SCAN+rVV10": -0.08, "optB88-vdW": -0.11, "RPBE": 0.09}, {"member": "CoAl(110)", "rev-vdW-DF2": -0.19, "r²SCAN+rVV10": -0.28, "optB88-vdW": -0.18, "RPBE": -0.06}, {"member": "CoSi(100)", "rev-vdW-DF2": 0.14, "r²SCAN+rVV10": 0.03, "optB88-vdW": 0.12, "RPBE": 0.24}, {"member": "CoSi₂(110)", "rev-vdW-DF2": 0.26, "r²SCAN+rVV10": 0.06, "optB88-vdW": 0.27, "RPBE": 0.26}, {"member": "CoSi₂(111)", "rev-vdW-DF2": 0.63, "r²SCAN+rVV10": 0.49, "optB88-vdW": 0.66, "RPBE": 0.73}, {"member": "CsCl-type RuSi(110)", "rev-vdW-DF2": 0.33, "r²SCAN+rVV10": 0.39, "optB88-vdW": 0.29, "RPBE": 0.39}, {"member": "Cu(111)", "rev-vdW-DF2": 0.79, "r²SCAN+rVV10": 0.63, "optB88-vdW": 0.83, "RPBE": 0.93}, {"member": "D0₂₃-ZrAl₃(110)", "rev-vdW-DF2": 0.22, "r²SCAN+rVV10": 0.1, "optB88-vdW": 0.17, "RPBE": 0.29}, {"member": "HfN(100)", "rev-vdW-DF2": 0.23, "r²SCAN+rVV10": 0.15, "optB88-vdW": 0.26, "RPBE": 0.32}, {"member": "HfSi(210)", "rev-vdW-DF2": 0.56, "r²SCAN+rVV10": 0.54, "optB88-vdW": 0.55, "RPBE": 0.64}, {"member": "Ir(100)", "rev-vdW-DF2": -0.52, "r²SCAN+rVV10": -0.69, "optB88-vdW": -0.38, "RPBE": -0.35}, {"member": "Ir(111)", "rev-vdW-DF2": -0.47, "r²SCAN+rVV10": -0.55, "optB88-vdW": -0.44, "RPBE": -0.43}, {"member": "Ir(211)", "rev-vdW-DF2": -0.33, "r²SCAN+rVV10": -0.5, "optB88-vdW": -0.22, "RPBE": -0.16}, {"member": "IrAl(110)", "rev-vdW-DF2": 0.35, "r²SCAN+rVV10": 0.3, "optB88-vdW": 0.37, "RPBE": 0.33}, {"member": "IrSi(011)", "rev-vdW-DF2": 0.36, "r²SCAN+rVV10": 0.36, "optB88-vdW": 0.33, "RPBE": 0.35}, {"member": "MnP-type RhSi(011)", "rev-vdW-DF2": 0.36, "r²SCAN+rVV10": 0.26, "optB88-vdW": 0.4, "RPBE": 0.3}, {"member": "Mo(110)", "rev-vdW-DF2": -0.81, "r²SCAN+rVV10": -0.96, "optB88-vdW": -0.79, "RPBE": -0.75}, {"member": "Mo(111)", "rev-vdW-DF2": -0.57, "r²SCAN+rVV10": -0.7, "optB88-vdW": -0.49, "RPBE": -0.34}, {"member": "Mo(321)", "rev-vdW-DF2": -0.85, "r²SCAN+rVV10": -0.92, "optB88-vdW": -0.85, "RPBE": -0.83}, {"member": "Mo₃Si(110)", "rev-vdW-DF2": -0.01, "r²SCAN+rVV10": 0.0, "optB88-vdW": 0.0, "RPBE": -0.01}, {"member": "Mo₅Si₃(110)", "rev-vdW-DF2": -0.13, "r²SCAN+rVV10": -0.16, "optB88-vdW": -0.09, "RPBE": 0.16}, {"member": "NbSi₂(10-12)", "rev-vdW-DF2": -0.45, "r²SCAN+rVV10": -0.58, "optB88-vdW": -0.44, "RPBE": -0.38}, {"member": "Ni(111)", "rev-vdW-DF2": -0.06, "r²SCAN+rVV10": -0.09, "optB88-vdW": -0.02, "RPBE": 0.15}, {"member": "NiAl(100)", "rev-vdW-DF2": -0.4, "r²SCAN+rVV10": -0.51, "optB88-vdW": -0.45, "RPBE": -0.43}, {"member": "NiAl(110)", "rev-vdW-DF2": 0.06, "r²SCAN+rVV10": -0.09, "optB88-vdW": 0.09, "RPBE": 0.18}, {"member": "NiSi(010)", "rev-vdW-DF2": -0.12, "r²SCAN+rVV10": -0.27, "optB88-vdW": -0.11, "RPBE": -0.04}, {"member": "NiSi(111)", "rev-vdW-DF2": -0.42, "r²SCAN+rVV10": -0.55, "optB88-vdW": -0.41, "RPBE": -0.43}, {"member": "NiSi₂(111)", "rev-vdW-DF2": -0.05, "r²SCAN+rVV10": -0.07, "optB88-vdW": -0.13, "RPBE": -0.12}, {"member": "Ni₂Al₃(10-11)", "rev-vdW-DF2": -0.99, "r²SCAN+rVV10": -1.28, "optB88-vdW": -1.04, "RPBE": -0.89}, {"member": "Pt(111)", "rev-vdW-DF2": -0.38, "r²SCAN+rVV10": -0.52, "optB88-vdW": -0.35, "RPBE": -0.34}, {"member": "PtSi(011)", "note": "CH* moves an atom of the slab by 0.8 Å, so it doesn't simply lie on the face as that was cut.", "rev-vdW-DF2": -0.01, "r²SCAN+rVV10": -0.18, "optB88-vdW": -0.05, "RPBE": -0.08}, {"member": "Rh(100)", "rev-vdW-DF2": -0.47, "r²SCAN+rVV10": -0.56, "optB88-vdW": -0.43, "RPBE": -0.34}, {"member": "Rh(111)", "rev-vdW-DF2": -0.18, "r²SCAN+rVV10": -0.31, "optB88-vdW": -0.11, "RPBE": 0.06}, {"member": "Rh(211)", "rev-vdW-DF2": -0.39, "r²SCAN+rVV10": -0.57, "optB88-vdW": -0.22, "RPBE": -0.11}, {"member": "RhAl(110)", "rev-vdW-DF2": 0.44, "r²SCAN+rVV10": 0.28, "optB88-vdW": 0.42, "RPBE": 0.64}, {"member": "Ru(0001)", "rev-vdW-DF2": -0.5, "r²SCAN+rVV10": -0.62, "optB88-vdW": -0.43, "RPBE": -0.27}, {"member": "Ru(10-11)", "rev-vdW-DF2": -0.94, "r²SCAN+rVV10": -1.09, "optB88-vdW": -0.82, "RPBE": -0.65}, {"member": "Ru(10-15)", "rev-vdW-DF2": -0.65, "r²SCAN+rVV10": -0.77, "optB88-vdW": -0.51, "RPBE": -0.45}, {"member": "RuAl(100)", "rev-vdW-DF2": 0.14, "r²SCAN+rVV10": 0.08, "optB88-vdW": 0.16, "RPBE": 0.15}, {"member": "RuAl(110)", "rev-vdW-DF2": -0.26, "r²SCAN+rVV10": -0.37, "optB88-vdW": -0.22, "RPBE": -0.18}, {"member": "ScSi(010)", "rev-vdW-DF2": -0.44, "r²SCAN+rVV10": -0.56, "optB88-vdW": -0.51, "RPBE": -0.44}, {"member": "TaSi₂(10-12)", "rev-vdW-DF2": -0.46, "r²SCAN+rVV10": -0.64, "optB88-vdW": -0.43, "RPBE": -0.29}, {"member": "TiN(100)", "rev-vdW-DF2": 0.65, "r²SCAN+rVV10": 0.47, "optB88-vdW": 0.56, "RPBE": 0.54}, {"member": "TiSi(210)", "rev-vdW-DF2": 0.56, "r²SCAN+rVV10": 0.52, "optB88-vdW": 0.55, "RPBE": 0.63}, {"member": "Ti₅Si₃(0001)", "note": "CH3CH* has no spin in r²SCAN+rVV10, which would make the slab a stronger magnet. Its energy includes rev-vdW-DF2's change with spin less the clean slab's, of -0.02 eV. CH3CH* had the program's warning on its electronic state: unconfirmed state. CH3* has no spin in r²SCAN+rVV10, which would make the slab a stronger magnet. Its energy includes rev-vdW-DF2's change with spin less the clean slab's, of -0.03 eV. CH3* had the program's warning on its electronic state: unconfirmed state. CH* has no spin in r²SCAN+rVV10, which would make the slab a stronger magnet. Its energy includes rev-vdW-DF2's change with spin less the clean slab's, of -0.02 eV. CH* had the program's warning on its electronic state: unconfirmed state.", "rev-vdW-DF2": -0.85, "r²SCAN+rVV10": -0.98, "optB88-vdW": -0.86, "RPBE": -0.72}, {"member": "W(110)", "rev-vdW-DF2": -1.0, "r²SCAN+rVV10": -1.22, "optB88-vdW": -0.97, "RPBE": -0.98}, {"member": "ZrSi₂(021)", "rev-vdW-DF2": -0.85, "r²SCAN+rVV10": -1.01, "optB88-vdW": -0.79, "RPBE": -0.73}, {"member": "hexagonal MoSi₂(10-11)", "rev-vdW-DF2": -0.02, "r²SCAN+rVV10": -0.15, "optB88-vdW": 0.02, "RPBE": 0.13}, {"member": "tetragonal MoSi₂(110)", "rev-vdW-DF2": -0.46, "r²SCAN+rVV10": -0.6, "optB88-vdW": -0.49, "RPBE": -0.31}, {"member": "tetragonal MoSi₂(112)", "note": "CH* moves distant atoms of the slab by up to 0.46 Å, so its energy may include a change of the face itself.", "rev-vdW-DF2": -0.73, "r²SCAN+rVV10": -0.85, "optB88-vdW": -0.77, "RPBE": -0.78}, {"member": "tetragonal WSi₂(112)", "note": "CH3CH* moves distant atoms of the slab by up to 0.41 Å, so its energy may include a change of the face itself. CH* moves distant atoms of the slab by up to 0.43 Å, so its energy may include a change of the face itself.", "rev-vdW-DF2": -0.79, "r²SCAN+rVV10": -0.9, "optB88-vdW": -0.81, "RPBE": -0.83}, {"member": "β-Mo₂N(001)", "rev-vdW-DF2": -0.56, "r²SCAN+rVV10": -0.62, "optB88-vdW": -0.59, "RPBE": -0.54}, {"member": "γ-TiAl(110)", "rev-vdW-DF2": 0.01, "r²SCAN+rVV10": 0.0, "optB88-vdW": -0.09, "RPBE": -0.16}, {"member": "δ-Ni₂Si(100)", "rev-vdW-DF2": 0.3, "r²SCAN+rVV10": 0.15, "optB88-vdW": 0.38, "RPBE": 0.5}, {"member": "ε-TaN(10-11)", "rev-vdW-DF2": -0.61, "r²SCAN+rVV10": -0.76, "optB88-vdW": -0.71, "RPBE": -0.72}, {"member": "η₂-CuAl(001)", "rev-vdW-DF2": -0.01, "r²SCAN+rVV10": -0.22, "optB88-vdW": -0.02, "RPBE": 0.0}, {"member": "θ-CuAl₂(001)", "rev-vdW-DF2": -0.1, "r²SCAN+rVV10": -0.02, "optB88-vdW": -0.21, "RPBE": -0.19}, {"member": "θ-CuAl₂(101)", "rev-vdW-DF2": 0.16, "r²SCAN+rVV10": 0.06, "optB88-vdW": 0.09, "RPBE": 0.27}], "agreement": {"margin": 0.05, "all methods but RPBE": {"on_each_member's_sign": {"agree": 53, "disagree": 1, "too_close_to_tell": 10}, "on_each_pair's_order": {"agree": 1745, "disagree": 46, "too_close_to_tell": 225}}, "all methods": {"on_each_member's_sign": {"agree": 48, "disagree": 6, "too_close_to_tell": 10}, "on_each_pair's_order": {"agree": 1683, "disagree": 116, "too_close_to_tell": 217}}, "r²SCAN+rVV10 against rev-vdW-DF2": {"on_each_member's_sign": {"agree": 54, "disagree": 1, "too_close_to_tell": 9}, "on_each_pair's_order": {"agree": 1815, "disagree": 14, "too_close_to_tell": 187}, "mean_difference": -0.107, "mean_absolute_difference_as_percent_of_the_mean_size": 28.3, "mean_absolute_difference_in_changes_between_members_as_percent_of_their_mean_size": 14.9}, "optB88-vdW against rev-vdW-DF2": {"on_each_member's_sign": {"agree": 56, "disagree": 0, "too_close_to_tell": 8}, "on_each_pair's_order": {"agree": 1803, "disagree": 8, "too_close_to_tell": 205}, "mean_difference": 0.00625, "mean_absolute_difference_as_percent_of_the_mean_size": 12.2, "mean_absolute_difference_in_changes_between_members_as_percent_of_their_mean_size": 12.9}, "RPBE against rev-vdW-DF2": {"on_each_member's_sign": {"agree": 52, "disagree": 4, "too_close_to_tell": 8}, "on_each_pair's_order": {"agree": 1743, "disagree": 62, "too_close_to_tell": 211}, "mean_difference": 0.0778, "mean_absolute_difference_as_percent_of_the_mean_size": 25.8, "mean_absolute_difference_in_changes_between_members_as_percent_of_their_mean_size": 22.4}}}, {"quantity": "the barrier, as the rise from the reactants to the highest of them, the top and the products, in eV", "methods_and_checks": ["Plane-wave PAW DFT. rev-vdW-DF2 made the structures and vibrations, from starts that learned potentials proposed, and r²SCAN+rVV10, optB88-vdW and RPBE are single points on those structures. optB88-vdW is close kin to rev-vdW-DF2, so their agreement shows little, and RPBE has no dispersion, so it binds large fragments too weakly. A star marks what is adsorbed. Each fragment is alone in its cell on a clean face, where a film that grows is crowded and rough. Energies are electronic, with no zero-point energy unless they say so. Against 15 barriers of small molecules on Ru, Rh, Ir and NiAl, derived from measurements (three are those of functionals that match molecular beams, one of them RPBE), the mean absolute error was 0.41 eV (46% of the mean size) in rev-vdW-DF2, 0.50 (55%) in r²SCAN+rVV10, 0.35 (39%) in optB88-vdW and 0.16 (18%) in RPBE. On average rev-vdW-DF2 put the 7 from the gas 0.56 eV (77%) too low, the 5 splittings on the surface 0.29 eV (31%) too low and the 3 recombinations 0.28 eV (22%) too high. In rev-vdW-DF2, 29 differences between them of over 0.2 eV (0.87 on average) were 58% off, and 86% had the right sign. So rev-vdW-DF2 missed our pass mark (0.2 eV and 25%, with differences under 50% off and 85% right in sign). RPBE met it. Trends between faces are barely tested. No measured case had a halogen, a precursor or a large ligand, or was on Mo or a silicide."], "members": [{"member": "Al₃Sc(111)", "rev-vdW-DF2": 1.86, "r²SCAN+rVV10": 1.99, "optB88-vdW": 1.76, "RPBE": 1.88}, {"member": "Al₃Ta(110)", "rev-vdW-DF2": 1.43, "r²SCAN+rVV10": 1.42, "optB88-vdW": 1.45, "RPBE": 1.57}, {"member": "Al₃Ti(110)", "rev-vdW-DF2": 1.35, "r²SCAN+rVV10": 1.38, "optB88-vdW": 1.32, "RPBE": 1.39}, {"member": "C49-TiSi₂(021)", "rev-vdW-DF2": 1.74, "r²SCAN+rVV10": 1.84, "optB88-vdW": 1.79, "RPBE": 1.79}, {"member": "C54-TiSi₂(111)", "rev-vdW-DF2": 1.73, "r²SCAN+rVV10": 1.84, "optB88-vdW": 1.76, "RPBE": 1.78}, {"member": "C54-TiSi₂(131)", "rev-vdW-DF2": 1.29, "r²SCAN+rVV10": 1.39, "optB88-vdW": 1.26, "RPBE": 1.28}, {"member": "Co(0001)", "rev-vdW-DF2": 0.97, "r²SCAN+rVV10": 1.09, "optB88-vdW": 0.97, "RPBE": 1.1}, {"member": "CoAl(110)", "rev-vdW-DF2": 1.16, "r²SCAN+rVV10": 1.27, "optB88-vdW": 1.13, "RPBE": 1.23}, {"member": "CoSi(100)", "rev-vdW-DF2": 1.16, "r²SCAN+rVV10": 1.24, "optB88-vdW": 1.15, "RPBE": 1.24}, {"member": "CoSi₂(110)", "rev-vdW-DF2": 2.03, "r²SCAN+rVV10": 2.18, "optB88-vdW": 1.98, "RPBE": 1.99}, {"member": "CoSi₂(111)", "rev-vdW-DF2": 2.07, "r²SCAN+rVV10": 2.2, "optB88-vdW": 2.07, "RPBE": 2.05}, {"member": "CsCl-type RuSi(110)", "rev-vdW-DF2": 1.11, "r²SCAN+rVV10": 1.17, "optB88-vdW": 1.12, "RPBE": 1.21}, {"member": "Cu(111)", "rev-vdW-DF2": 1.32, "r²SCAN+rVV10": 1.32, "optB88-vdW": 1.32, "RPBE": 1.4}, {"member": "D0₂₃-ZrAl₃(110)", "rev-vdW-DF2": 1.82, "r²SCAN+rVV10": 1.85, "optB88-vdW": 1.82, "RPBE": 1.93}, {"member": "HfN(100)", "rev-vdW-DF2": 1.71, "r²SCAN+rVV10": 1.95, "optB88-vdW": 1.85, "RPBE": 2.01}, {"member": "HfSi(210)", "rev-vdW-DF2": 1.55, "r²SCAN+rVV10": 1.64, "optB88-vdW": 1.48, "RPBE": 1.5}, {"member": "Ir(100)", "rev-vdW-DF2": 1.17, "r²SCAN+rVV10": 1.16, "optB88-vdW": 1.22, "RPBE": 1.26}, {"member": "Ir(111)", "rev-vdW-DF2": 0.89, "r²SCAN+rVV10": 0.87, "optB88-vdW": 0.97, "RPBE": 0.97}, {"member": "Ir(211)", "rev-vdW-DF2": 0.97, "r²SCAN+rVV10": 0.94, "optB88-vdW": 1.02, "RPBE": 1.07}, {"member": "IrAl(110)", "rev-vdW-DF2": 1.31, "r²SCAN+rVV10": 1.39, "optB88-vdW": 1.26, "RPBE": 1.32}, {"member": "IrSi(011)", "rev-vdW-DF2": 1.93, "r²SCAN+rVV10": 2.14, "optB88-vdW": 1.89, "RPBE": 1.91}, {"member": "MnP-type RhSi(011)", "rev-vdW-DF2": 2.0, "r²SCAN+rVV10": 2.05, "optB88-vdW": 2.09, "RPBE": 2.07}, {"member": "Mo(110)", "rev-vdW-DF2": 0.98, "r²SCAN+rVV10": 1.01, "optB88-vdW": 0.96, "RPBE": 0.96}, {"member": "Mo(111)", "rev-vdW-DF2": 0.75, "r²SCAN+rVV10": 0.77, "optB88-vdW": 0.85, "RPBE": 0.93}, {"member": "Mo(321)", "rev-vdW-DF2": 0.81, "r²SCAN+rVV10": 0.82, "optB88-vdW": 0.82, "RPBE": 0.82}, {"member": "Mo₃Si(110)", "rev-vdW-DF2": 1.32, "r²SCAN+rVV10": 1.4, "optB88-vdW": 1.35, "RPBE": 1.44}, {"member": "Mo₅Si₃(110)", "rev-vdW-DF2": 1.65, "r²SCAN+rVV10": 1.79, "optB88-vdW": 1.69, "RPBE": 1.92}, {"member": "NbSi₂(10-12)", "rev-vdW-DF2": 1.77, "r²SCAN+rVV10": 1.96, "optB88-vdW": 1.79, "RPBE": 1.85}, {"member": "Ni(111)", "rev-vdW-DF2": 0.94, "r²SCAN+rVV10": 1.04, "optB88-vdW": 0.93, "RPBE": 1.02}, {"member": "NiAl(100)", "rev-vdW-DF2": 1.96, "r²SCAN+rVV10": 2.02, "optB88-vdW": 1.97, "RPBE": 2.0}, {"member": "NiAl(110)", "rev-vdW-DF2": 1.08, "r²SCAN+rVV10": 1.09, "optB88-vdW": 1.11, "RPBE": 1.12}, {"member": "NiSi(010)", "note": "The top moves an atom of the slab by 1.0 Å, so it doesn't simply lie on the face as that was cut.", "rev-vdW-DF2": 1.69, "r²SCAN+rVV10": 1.74, "optB88-vdW": 1.72, "RPBE": 1.76}, {"member": "NiSi(111)", "rev-vdW-DF2": 1.95, "r²SCAN+rVV10": 2.0, "optB88-vdW": 1.99, "RPBE": 2.05}, {"member": "NiSi₂(111)", "rev-vdW-DF2": 2.06, "r²SCAN+rVV10": 2.21, "optB88-vdW": 2.05, "RPBE": 2.03}, {"member": "Ni₂Al₃(10-11)", "rev-vdW-DF2": 1.52, "r²SCAN+rVV10": 1.45, "optB88-vdW": 1.55, "RPBE": 1.69}, {"member": "Pt(111)", "rev-vdW-DF2": 1.15, "r²SCAN+rVV10": 1.13, "optB88-vdW": 1.24, "RPBE": 1.26}, {"member": "PtSi(011)", "note": "CH* moves an atom of the slab by 0.8 Å, so it doesn't simply lie on the face as that was cut.", "rev-vdW-DF2": 2.29, "r²SCAN+rVV10": 2.36, "optB88-vdW": 2.34, "RPBE": 2.24}, {"member": "Rh(100)", "rev-vdW-DF2": 0.94, "r²SCAN+rVV10": 0.98, "optB88-vdW": 0.96, "RPBE": 1.02}, {"member": "Rh(111)", "rev-vdW-DF2": 0.9, "r²SCAN+rVV10": 0.92, "optB88-vdW": 0.9, "RPBE": 0.99}, {"member": "Rh(211)", "rev-vdW-DF2": 0.89, "r²SCAN+rVV10": 0.85, "optB88-vdW": 1.02, "RPBE": 1.12}, {"member": "RhAl(110)", "rev-vdW-DF2": 1.35, "r²SCAN+rVV10": 1.43, "optB88-vdW": 1.31, "RPBE": 1.37}, {"member": "Ru(0001)", "rev-vdW-DF2": 0.92, "r²SCAN+rVV10": 0.93, "optB88-vdW": 0.92, "RPBE": 1.02}, {"member": "Ru(10-11)", "rev-vdW-DF2": 0.94, "r²SCAN+rVV10": 0.99, "optB88-vdW": 0.92, "RPBE": 1.0}, {"member": "Ru(10-15)", "rev-vdW-DF2": 0.88, "r²SCAN+rVV10": 0.92, "optB88-vdW": 0.96, "RPBE": 0.98}, {"member": "RuAl(100)", "rev-vdW-DF2": 1.51, "r²SCAN+rVV10": 1.4, "optB88-vdW": 1.59, "RPBE": 1.69}, {"member": "RuAl(110)", "rev-vdW-DF2": 0.99, "r²SCAN+rVV10": 1.06, "optB88-vdW": 0.96, "RPBE": 0.95}, {"member": "ScSi(010)", "rev-vdW-DF2": 0.94, "r²SCAN+rVV10": 0.96, "optB88-vdW": 0.91, "RPBE": 0.98}, {"member": "TaSi₂(10-12)", "rev-vdW-DF2": 1.69, "r²SCAN+rVV10": 1.77, "optB88-vdW": 1.7, "RPBE": 1.8}, {"member": "TiN(100)", "rev-vdW-DF2": 1.34, "r²SCAN+rVV10": 1.37, "optB88-vdW": 1.31, "RPBE": 1.34}, {"member": "TiSi(210)", "rev-vdW-DF2": 1.71, "r²SCAN+rVV10": 1.76, "optB88-vdW": 1.64, "RPBE": 1.65}, {"member": "Ti₅Si₃(0001)", "note": "CH3CH* has no spin in r²SCAN+rVV10, which would make the slab a stronger magnet. Its energy includes rev-vdW-DF2's change with spin less the clean slab's, of -0.02 eV. CH3CH* had the program's warning on its electronic state: unconfirmed state. CH3* has no spin in r²SCAN+rVV10, which would make the slab a stronger magnet. Its energy includes rev-vdW-DF2's change with spin less the clean slab's, of -0.03 eV. CH3* had the program's warning on its electronic state: unconfirmed state. CH* has no spin in r²SCAN+rVV10, which would make the slab a stronger magnet. Its energy includes rev-vdW-DF2's change with spin less the clean slab's, of -0.02 eV. CH* had the program's warning on its electronic state: unconfirmed state. The top has no spin in r²SCAN+rVV10, which would make the slab a stronger magnet. Its energy includes rev-vdW-DF2's change with spin less the clean slab's, of -0.01 eV. The top had the program's warning on its electronic state: unconfirmed state.", "rev-vdW-DF2": 1.22, "r²SCAN+rVV10": 1.21, "optB88-vdW": 1.18, "RPBE": 1.18}, {"member": "W(110)", "rev-vdW-DF2": 0.9, "r²SCAN+rVV10": 0.93, "optB88-vdW": 0.87, "RPBE": 0.87}, {"member": "ZrSi₂(021)", "rev-vdW-DF2": 1.88, "r²SCAN+rVV10": 2.1, "optB88-vdW": 1.88, "RPBE": 2.06}, {"member": "hexagonal MoSi₂(10-11)", "rev-vdW-DF2": 1.78, "r²SCAN+rVV10": 1.91, "optB88-vdW": 1.79, "RPBE": 2.01}, {"member": "tetragonal MoSi₂(110)", "rev-vdW-DF2": 0.89, "r²SCAN+rVV10": 0.92, "optB88-vdW": 0.89, "RPBE": 0.95}, {"member": "tetragonal MoSi₂(112)", "note": "CH* moves distant atoms of the slab by up to 0.46 Å, so its energy may include a change of the face itself.", "rev-vdW-DF2": 1.8, "r²SCAN+rVV10": 1.89, "optB88-vdW": 1.81, "RPBE": 1.83}, {"member": "tetragonal WSi₂(112)", "note": "CH3CH* moves distant atoms of the slab by up to 0.41 Å, so its energy may include a change of the face itself. CH* moves distant atoms of the slab by up to 0.43 Å, so its energy may include a change of the face itself.", "rev-vdW-DF2": 1.84, "r²SCAN+rVV10": 1.94, "optB88-vdW": 1.86, "RPBE": 1.87}, {"member": "β-Mo₂N(001)", "rev-vdW-DF2": 0.63, "r²SCAN+rVV10": 0.66, "optB88-vdW": 0.62, "RPBE": 0.61}, {"member": "γ-TiAl(110)", "rev-vdW-DF2": 1.42, "r²SCAN+rVV10": 1.48, "optB88-vdW": 1.38, "RPBE": 1.39}, {"member": "δ-Ni₂Si(100)", "rev-vdW-DF2": 1.22, "r²SCAN+rVV10": 1.16, "optB88-vdW": 1.3, "RPBE": 1.32}, {"member": "ε-TaN(10-11)", "rev-vdW-DF2": 0.6, "r²SCAN+rVV10": 0.64, "optB88-vdW": 0.58, "RPBE": 0.59}, {"member": "η₂-CuAl(001)", "rev-vdW-DF2": 2.06, "r²SCAN+rVV10": 1.91, "optB88-vdW": 2.14, "RPBE": 2.16}, {"member": "θ-CuAl₂(001)", "rev-vdW-DF2": 1.62, "r²SCAN+rVV10": 1.71, "optB88-vdW": 1.61, "RPBE": 1.66}, {"member": "θ-CuAl₂(101)", "note": "The top moves an atom of the slab by 0.87 Å, so it doesn't simply lie on the face as that was cut.", "rev-vdW-DF2": 1.61, "r²SCAN+rVV10": 1.74, "optB88-vdW": 1.57, "RPBE": 1.67}], "agreement": {"margin": 0.05, "all methods but RPBE": {"on_each_member's_sign": {"agree": 64, "disagree": 0}, "on_each_pair's_order": {"agree": 1719, "disagree": 51, "too_close_to_tell": 246}}, "all methods": {"on_each_member's_sign": {"agree": 64, "disagree": 0}, "on_each_pair's_order": {"agree": 1673, "disagree": 72, "too_close_to_tell": 271}}, "r²SCAN+rVV10 against rev-vdW-DF2": {"on_each_member's_sign": {"agree": 64, "disagree": 0}, "on_each_pair's_order": {"agree": 1771, "disagree": 15, "too_close_to_tell": 230}, "mean_difference": 0.0577, "mean_absolute_difference_as_percent_of_the_mean_size": 5.3, "mean_absolute_difference_in_changes_between_members_as_percent_of_their_mean_size": 16.2}, "optB88-vdW against rev-vdW-DF2": {"on_each_member's_sign": {"agree": 64, "disagree": 0}, "on_each_pair's_order": {"agree": 1785, "disagree": 6, "too_close_to_tell": 225}, "mean_difference": 0.0103, "mean_absolute_difference_as_percent_of_the_mean_size": 2.7, "mean_absolute_difference_in_changes_between_members_as_percent_of_their_mean_size": 10.9}, "RPBE against rev-vdW-DF2": {"on_each_member's_sign": {"agree": 64, "disagree": 0}, "on_each_pair's_order": {"agree": 1743, "disagree": 26, "too_close_to_tell": 247}, "mean_difference": 0.065, "mean_absolute_difference_as_percent_of_the_mean_size": 5.7, "mean_absolute_difference_in_changes_between_members_as_percent_of_their_mean_size": 17.7}}}]}